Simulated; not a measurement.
{"formula": "ZnRuSbO6", "space_group": "P4_2nm", "property": "magnetic ground state among collinear orders", "method": {"name": "r²SCAN", "program": "dft", "known_error": "On insulators without a U in our tests, it told rightly whether a magnet has a net moment or is an antiferromagnet in 124 of 135, missed measured ordered moments by 0.4 μB on average, and gave an order to 9 of 22 that really have none. Its competing phases and elements may have used one too. Put on one zero, their energies agreed within 0.13 meV per atom in nine of ten, but about one magnetic run in fifty ended in another state."}, "notes": ["The moments are spins alone, and a site's is that within a sphere whose radius is about 0.4 of its atom's shortest bond. That holds only a third to three quarters of a 4d or 5d ion's spin.", "A label such as O1 counts that element's sites, in the structure's order.", "The values with spin–orbit coupling rest on a further run, with no atom moved and the spins started along c. All the others leave it out.", "The magnetic orders were compared without spin–orbit coupling, which is strong on Ru, and can change which is lowest."], "caution": "Some of these results are doubtful; see the notes after them.", "structure": {"cell": {"a": 4.646, "c": 9.203}, "sites": [["Zn", "2a", 0, 0, 0], ["Ru", "2a", 0, 0, 0.3325], ["Sb", "2a", 0, 0, 0.6696], ["O", "4c", 0.1876, 0.1876, 0.4984], ["O", "4c", 0.1974, 0.1974, 0.176], ["O", "4c", 0.202, 0.202, 0.829]], "relaxed_in": "r²SCAN", "starting_structure": "a calculated one from the Alexandria database"}, "values": {"magnetic_order": "antiferromagnetic", "kind_of_order_is_decided_in_this_method": true, "net_moment_μB_per_formula_unit": 0.0, "site_moments_μB": {"Ru": [1.54, -1.54], "O1": [0.09, -0.09], "O2": [0.12, -0.12], "O3": [0.09, -0.09]}, "with_spin_orbit": {"sizes_of_spin_moments_μB": {"Ru": 1.53}}, "without_it_on_the_same_k_points": {"sizes_of_spin_moments_μB": {"Ru": 1.54}}, "list_of_orders": [{"order": "the ground state's order (spins opposed in all of the Ru–Ru pairs at 4.65 Å and half at 5.66 Å)", "energy_meV_per_magnetic_atom": -20}, {"order": "spins opposed in half of the Ru–Ru pairs at 4.65 Å and half at 5.66 Å", "energy_meV_per_magnetic_atom": -16.2}, {"order": "spins opposed in none of the Ru–Ru pairs at 4.65 Å and all at 5.66 Å", "energy_meV_per_magnetic_atom": -10.2}, {"order": "spins opposed in none of the Ru–Ru pairs at 4.65 Å and half at 5.66 Å", "energy_meV_per_magnetic_atom": -6.5}, {"order": "parallel spins", "energy_meV_per_magnetic_atom": 0}]}, "ground_state": {"method": "r²SCAN", "program": "dft", "energy_above_hull_meV_per_atom": 37}, "notes_on_the_results": {"notes": ["By their coarse meshes of k-points, the list's energies can be several meV off.", "Spins are opposed in all of the Ru–Ru pairs at 4.65 Å and in half at 5.65 Å. The spins form (111) layers 1.5 Å apart, two up and two down.", "This is the lowest state found from eight collinear starts. The list's distances and energies, per Ru, are from rougher runs with fewer k-points, on the structure relaxed from parallel spins. With the two compared states relaxed and with the full k-points, this state lies 20 meV per Ru below parallel spins. The list leaves out further states, from −12.6 up. In the list, the state at 0 is a metal.", "Without a U, the gap in r²SCAN of a compound with moments on an open d shell can be several times too narrow."]}}